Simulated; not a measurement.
{"material": "amorphous SiO₂/largely crystalline HfO₂ with an oxide layer of 75% Mg and 25% Li", "family": "dipole layers between amorphous silica and largely crystalline hafnia", "design": {"dopant": "Mg", "codopant": "Li", "share": 25}, "added_cations_1e14_per_cm2": {"Li": 1.81, "Mg": 5.44}, "method": "Learned potentials made this structure. NEP89 quenched the two films, and PET-MAD relaxed them, and then, with every mass set to 25 u, melted the middle of the stack at 5000 K, held it at 3200 K for 4.5 ps, cooled it to 1400 K in 9 ps and then to 100 K, and relaxed it. r²SCAN at 500 eV (PAW, Γ point, dipole correction) then relaxed it for up to 12 steps, towards 0.12 eV/Å. Atoms tagged 0 stayed where the potentials put them, and those tagged 2 moved as one body. The undoped stacks' and crystalline oxides' values were calculated beforehand in the DFT code, with the same PAW files. A threshold shift is the vacuum step of a blank, which is the same stack with a layer of HfO₂, less this stack's.", "check_against_measurements": "This method missed its check: for six elements, differences between mean shifts were 0.32 V off, where 0.25 was allowed and predicting no change gives 0.44. That supports a large change's direction, and not its size. The other quantities are unchecked. No measured shift was compared for Li.", "limits": "There is no silicon channel, gate metal or fixed charge, and the layer was put at the interface by hand. The potentials have no explicit long-range electrostatics. PET-MAD's energies favour large dipoles more than r²SCAN's do, so it probably exaggerates differences between layers. The slab's free faces can set its gap. The melt's height is fixed by an assumed volume for each oxide, which the added thickness mostly repeats.", "note": "This is one small glass. Its step scatters from glass to glass by 0.6 to 1.2 V, depending on the layer, so only the mean of many is a prediction. A state's shares are as the DFT code divides it among the atoms, and another division would give other shares.", "zero_of_the_shifts": "The blank only adds HfO₂ to HfO₂, which should shift nothing, yet its vacuum step lies 0.26 ± 0.05 V from that of the stack with no layer, for an unknown cause. So the zero of these shifts is unsure by about that much, and those from the blank were mostly more negative than the measured ones.", "threshold_shift_of_all_cells_V": {"mean": -0.521, "standard_error": 0.086, "cells": 126, "mean_from_the_stack_with_no_layer": -0.262}, "r2SCAN": {"vacuum_step_hafnia_less_silica_eV": 0.865, "slab_gap_eV": 3.175, "highest_filled_state_shares": {"O": 0.96, "Si": 0.0, "Hf": 0.04, "Mg": 0.0, "Li": 0.0}, "lowest_empty_state_shares": {"O": 0.66, "Si": 0.27, "Hf": 0.01, "Mg": 0.06, "Li": 0.0}, "threshold_shift_V": -2.687, "largest_force_left_eV_per_angstrom": 0.769, "dopants": {"Li": {"effective_coordination_number": 3.3, "oxygen_bond_angstrom": 2.049, "share_of_its_oxygens_on_Si": 0.38, "share_of_its_oxygens_on_Hf": 0.88}, "Mg": {"effective_coordination_number": 4.0, "oxygen_bond_angstrom": 2.019, "share_of_its_oxygens_on_Si": 0.72, "share_of_its_oxygens_on_Hf": 0.39}}, "Si_O_Si_bridges": 40, "oxygens_on_one_Si": 16, "O_O_bonds": 0}, "structure_from_the_learned_potentials": {"cell_angstrom": [10.5, 10.5, 28.0], "elements": "O O Si O O O O O O Si Si Si Si O O Si O Si O O O Si Si O O Si O O Si O O O O Si O Si Si O O Si O O O O O O O O Si O O O Si O O O O Si Si Si Si O Si Si O O O O O Si O O Hf O O Hf O Hf Hf O O O Hf Hf O O Hf O Hf O Hf O O O Hf O Hf O O O O O Hf O O O O O O O O O O O O O O O O Hf O O Hf Hf O O O Hf O O Hf Hf O O O Hf O O Hf Hf O Hf Hf Hf Mg O Mg O O O O Li Mg Li Mg O Mg Mg O", "tags": "110010010100100011101110111010101001111001101001011001010110000100111010212121212121211122222212111112212222111211112111111211222211222212212122111111111111111", "positions_angstrom": [[3.773, 1.942, 14.258], [4.445, 8.573, 9.968], [0.344, 5.976, 6.249], [9.718, 9.804, 5.438], [3.591, 4.187, 10.139], [4.152, 6.838, 7.936], [7.251, 0.693, 5.322], [1.616, 0.764, 12.226], [0.529, 8.757, 7.556], [6.116, 0.985, 10.841], [0.458, 9.596, 8.928], [3.5, 6.407, 6.509], [6.436, 6.688, 11.977], [6.832, 5.11, 6.799], [0.654, 3.058, 7.98], [5.507, 4.121, 6.667], [6.902, 0.004, 9.786], [8.134, 1.498, 12.931], [8.093, 5.986, 9.115], [6.113, 8.684, 7.941], [4.303, 6.861, 16.741], [4.194, 2.973, 9.286], [8.971, 7.038, 10.06], [4.323, 5.068, 6.052], [0.403, 8.798, 12.316], [1.612, 9.727, 11.84], [5.281, 6.002, 11.054], [5.189, 3.599, 8.175], [1.31, 2.052, 9.002], [5.562, 2.706, 5.795], [4.227, 4.329, 12.739], [8.28, 10.356, 7.525], [5.078, 1.963, 10.148], [6.818, 10.139, 8.208], [4.544, 0.043, 5.405], [3.856, 5.328, 16.188], [3.876, 5.149, 11.432], [5.22, 10.466, 11.759], [9.65, 8.547, 9.611], [5.759, 1.071, 5.959], [3.595, 9.379, 7.556], [7.81, 7.397, 11.235], [2.91, 2.074, 8.782], [9.48, 6.137, 7.178], [5.612, 1.254, 16.108], [8.721, 3.647, 7.529], [3.735, 7.748, 5.547], [1.549, 9.344, 10.14], [0.486, 8.895, 5.922], [0.832, 2.472, 10.476], [10.23, 6.277, 10.761], [1.92, 6.02, 6.726], [4.563, 8.34, 8.36], [1.993, 8.178, 15.057], [1.916, 9.595, 5.477], [3.037, 8.996, 12.111], [0.292, 7.362, 5.352], [4.551, 9.014, 11.526], [4.279, 0.835, 15.238], [8.717, 0.44, 6.054], [3.476, 9.358, 5.928], [0.119, 4.393, 5.77], [10.071, 3.192, 6.764], [0.677, 2.096, 12.053], [9.642, 1.796, 6.052], [0.574, 0.648, 8.552], [5.576, 8.076, 12.433], [5.29, 4.62, 15.822], [9.624, 7.287, 16.092], [8.234, 5.179, 7.666], [9.664, 1.66, 12.356], [5.866, 0.78, 7.555], [6.644, 5.867, 21.152], [1.172, 3.382, 12.875], [4.896, 6.98, 20.861], [8.388, 6.316, 14.676], [6.643, 4.494, 22.624], [4.936, 0.926, 18.124], [1.397, 3.203, 22.252], [7.81, 5.61, 16.468], [3.146, 4.494, 22.622], [7.998, 2.957, 17.095], [8.396, 8.454, 22.248], [3.172, 8.91, 16.508], [1.398, 9.709, 20.665], [0.473, 1.518, 16.22], [9.998, 3.054, 16.826], [10.116, 0.555, 18.969], [3.144, 5.867, 21.149], [3.145, 9.744, 22.624], [10.146, 0.62, 21.148], [10.145, 4.497, 22.624], [3.146, 2.053, 22.678], [6.646, 7.303, 22.676], [1.278, 7.962, 18.88], [1.397, 4.458, 20.668], [0.997, 6.518, 15.382], [8.468, 10.382, 16.592], [5.342, 2.843, 18.252], [1.326, 9.487, 17.388], [6.951, 5.732, 13.169], [8.394, 4.458, 20.669], [8.396, 3.203, 22.251], [10.265, 5.932, 18.996], [10.146, 2.055, 22.676], [3.145, 7.303, 22.674], [4.896, 1.732, 20.861], [10.146, 7.306, 22.676], [5.078, 9.333, 17.442], [6.575, 5.8, 18.792], [7.847, 8.069, 14.122], [8.394, 9.708, 20.664], [3.111, 4.333, 17.216], [9.77, 8.41, 18.52], [3.107, 0.911, 19.023], [1.561, 6.782, 17.302], [8.395, 6.983, 20.86], [0.702, 2.973, 18.383], [10.194, 5.953, 13.802], [5.086, 7.659, 18.542], [2.778, 5.393, 14.937], [6.695, 0.514, 19.013], [8.363, 9.977, 18.49], [6.645, 0.618, 21.151], [3.007, 6.024, 19.171], [0.366, 4.722, 16.394], [10.145, 9.746, 22.617], [1.397, 8.453, 22.248], [4.895, 9.705, 20.667], [1.397, 1.735, 20.861], [8.598, 6.789, 18.017], [1.353, 0.947, 17.975], [4.896, 4.456, 20.666], [6.646, 2.053, 22.677], [6.646, 9.744, 22.623], [4.896, 8.451, 22.25], [7.186, 8.193, 18.392], [8.395, 1.734, 20.86], [3.145, 0.618, 21.152], [1.584, 4.857, 18.377], [1.395, 6.983, 20.859], [6.432, 4.207, 17.482], [10.144, 5.869, 21.152], [4.896, 3.202, 22.25], [8.952, 8.866, 12.705], [7.129, 1.896, 11.688], [6.324, 9.316, 13.985], [7.872, 2.364, 14.238], [2.453, 5.988, 11.572], [7.856, 10.412, 13.156], [3.2, 8.484, 18.659], [5.798, 4.122, 13.8], [2.902, 3.576, 13.919], [10.078, 9.251, 16.346], [0.609, 5.156, 12.229], [3.219, 0.542, 16.512], [7.517, 1.406, 15.902], [1.322, 7.393, 10.92], [4.547, 9.79, 14.737]]}, "structure_after_r2SCAN": {"cell_angstrom": [10.5, 10.5, 28.0], "elements": "O O Si O O O O O O Si Si Si Si O O Si O Si O O O Si Si O O Si O O Si O O O O Si O Si Si O O Si O O O O O O O O Si O O O Si O O O O Si Si Si Si O Si Si O O O O O Si O O Hf O O Hf O Hf Hf O O O Hf Hf O O Hf O Hf O Hf O O O Hf O Hf O O O O O Hf O O O O O O O O O O O O O O O O Hf O O Hf Hf O O O Hf O O Hf Hf O O O Hf O O Hf Hf O Hf Hf Hf Mg O Mg O O O O Li Mg Li Mg O Mg Mg O", "tags": "110010010100100011101110111010101001111001101001011001010110000100111010212121212121211122222212111112212222111211112111111211222211222212212122111111111111111", "positions_angstrom": [[3.908, 1.627, 13.902], [4.435, 8.537, 9.95], [0.344, 5.976, 6.249], [9.718, 9.804, 5.438], [3.511, 4.106, 9.987], [4.152, 6.838, 7.936], [7.251, 0.693, 5.322], [1.72, 0.674, 12.14], [0.529, 8.757, 7.556], [6.123, 0.934, 10.904], [0.458, 9.596, 8.928], [3.5, 6.407, 6.509], [6.476, 6.561, 11.79], [6.832, 5.11, 6.799], [0.654, 3.058, 7.98], [5.507, 4.121, 6.667], [6.925, 0.031, 9.782], [8.355, 1.321, 12.859], [8.097, 5.991, 9.088], [6.113, 8.684, 7.941], [4.52, 6.51, 16.373], [4.222, 2.882, 9.243], [9.037, 7.058, 9.974], [4.323, 5.068, 6.052], [0.386, 8.742, 12.252], [1.636, 9.628, 11.791], [5.355, 5.844, 10.833], [5.189, 3.599, 8.175], [1.389, 2.023, 8.928], [5.562, 2.706, 5.795], [4.342, 4.086, 12.481], [8.28, 10.356, 7.525], [5.134, 1.967, 10.179], [6.818, 10.139, 8.208], [4.544, 0.043, 5.405], [4.077, 4.991, 15.844], [3.96, 5.028, 11.265], [5.193, 10.386, 11.715], [9.614, 8.61, 9.558], [5.759, 1.071, 5.959], [3.595, 9.379, 7.556], [7.896, 7.356, 11.172], [2.983, 1.959, 8.651], [9.48, 6.137, 7.178], [5.954, 0.76, 15.461], [8.721, 3.647, 7.529], [3.735, 7.748, 5.547], [1.568, 9.32, 10.096], [0.486, 8.895, 5.922], [1.041, 2.523, 10.414], [10.355, 6.268, 10.511], [1.92, 6.02, 6.726], [4.563, 8.34, 8.36], [2.159, 7.871, 14.638], [1.916, 9.595, 5.477], [3.027, 8.829, 12.048], [0.292, 7.362, 5.352], [4.59, 8.904, 11.547], [4.47, 0.509, 14.824], [8.717, 0.44, 6.054], [3.476, 9.358, 5.928], [0.119, 4.393, 5.77], [10.071, 3.192, 6.764], [0.759, 1.974, 11.923], [9.642, 1.796, 6.052], [0.574, 0.648, 8.552], [5.586, 7.861, 12.276], [5.522, 4.284, 15.488], [9.837, 6.95, 15.759], [8.234, 5.179, 7.666], [9.716, 1.494, 11.946], [5.866, 0.78, 7.555], [6.796, 5.443, 20.738], [1.184, 3.208, 12.848], [5.047, 6.557, 20.447], [8.57, 6.033, 14.368], [6.795, 4.07, 22.21], [5.073, 0.474, 17.782], [1.549, 2.78, 21.838], [8.055, 5.174, 16.117], [3.298, 4.071, 22.209], [8.31, 2.625, 16.86], [8.547, 8.03, 21.834], [3.401, 8.597, 16.034], [1.55, 9.285, 20.251], [0.599, 0.979, 15.776], [10.174, 2.66, 16.096], [10.273, 0.144, 18.552], [3.296, 5.443, 20.736], [3.296, 9.32, 22.21], [10.297, 0.197, 20.734], [10.297, 4.073, 22.211], [3.297, 1.63, 22.265], [6.797, 6.88, 22.263], [1.598, 7.617, 18.47], [1.548, 4.034, 20.254], [1.205, 6.198, 14.971], [8.418, 9.904, 16.186], [5.584, 2.328, 17.618], [1.573, 9.142, 16.996], [7.054, 5.533, 12.892], [8.545, 4.035, 20.255], [8.547, 2.779, 21.838], [10.388, 5.42, 18.568], [10.297, 1.631, 22.262], [3.296, 6.879, 22.261], [5.047, 1.308, 20.448], [10.297, 6.882, 22.262], [5.434, 8.936, 16.869], [6.654, 5.431, 18.412], [7.895, 7.798, 14.102], [8.545, 9.284, 20.25], [3.322, 3.984, 16.842], [10.028, 7.99, 18.182], [3.247, 0.529, 18.648], [1.703, 6.416, 16.879], [8.546, 6.559, 20.446], [0.861, 2.591, 17.763], [10.335, 5.764, 13.39], [5.33, 7.282, 18.13], [3.02, 5.124, 14.602], [6.88, 0.089, 18.612], [8.552, 9.535, 18.127], [6.797, 0.194, 20.738], [3.057, 5.74, 18.758], [0.588, 4.334, 15.849], [10.296, 9.323, 22.204], [1.548, 8.03, 21.834], [5.047, 9.281, 20.253], [1.548, 1.311, 20.447], [8.876, 6.404, 17.631], [1.484, 0.609, 17.578], [5.048, 4.032, 20.252], [6.798, 1.63, 22.264], [6.798, 9.321, 22.209], [5.048, 8.027, 21.836], [7.41, 7.782, 18.014], [8.547, 1.31, 20.446], [3.297, 0.194, 20.738], [1.69, 4.469, 17.923], [1.547, 6.56, 20.446], [6.675, 3.833, 17.152], [10.296, 5.445, 20.738], [5.048, 2.778, 21.836], [8.891, 8.703, 12.673], [7.126, 1.79, 11.849], [6.677, 9.149, 14.976], [8.57, 2.204, 14.207], [2.533, 5.846, 11.494], [8.031, 10.296, 13.212], [3.51, 8.196, 18.175], [5.864, 4.065, 13.548], [3.063, 3.298, 13.684], [10.34, 9.066, 15.866], [0.713, 4.894, 11.851], [3.52, 0.264, 16.203], [7.741, 1.151, 15.691], [1.427, 7.31, 11.018], [4.56, 9.406, 14.393]]}, "run_times": ["melt and quench of 2 cells with the learned potential PET-MAD, 64 runs (159 atoms): 2,486 to 4,878 s each on 4 vCPUs (AMD EPYC, Intel Xeon).", "r²SCAN relaxation, 127 runs (159 atoms): 87 to 1,360 s each on 16 vCPUs (AMD EPYC, Intel Xeon).", "HSE06 single point, 4 runs (159 atoms): 569 to 758 s each on 16 vCPUs (Intel Xeon)."]}